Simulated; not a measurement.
{"formula": "Sc6FeIr5", "space_group": "Immm", "property": "plasma frequency and Fermi velocity", "method": {"name": "r²SCAN", "program": "The DFT code and BoltzTraP2 26.3.1", "known_error": "In our tests on 28 metals, its plasma frequencies missed the measured ones by 13% in the median and were mostly too high, most of all in the magnets Fe and FeSn, at 1.7 and 2.6 times the measured."}, "notes": ["BoltzTraP2 interpolated the bands from 432 irreducible k-points. The sums over the Fermi surface are at 300 K, without spin–orbit coupling, averaged over magnetic domains. The plasma frequency is Drude's, unscreened. All electrons are taken to have one mean free path λ, which isn't calculated. Correlations that make electrons heavier are left out.", "These are the figures of the magnetic order that is given, and can change much with that order.", "The remaining notes are on the crystal's structure and ground state.", "r²SCAN puts the magnetic metals Cr, Fe and Co too low in energy beside many of their compounds, so one that has been made can seem unstable, most of all where that element is among its competing phases.", "r²SCAN can give a metal moments that are too large, or that the real one lacks, and can choose the wrong order."], "caution": "The crystal's structure or ground state is in some doubt; see the notes after the results.", "values": {"plasma_frequency_eV": 3.31, "rms_fermi_velocity_1e5_m_per_s": 5.87, "resistivity_times_mean_free_path_1e-16_ohm_m2": 27.9, "lowest_plasma_frequency_eV": 2.61, "highest_plasma_frequency_eV": 3.65, "resistivity_times_mean_free_path_along_best_axis_1e-16_ohm_m2": 23.1, "resistivity_times_mean_free_path_along_worst_axis_1e-16_ohm_m2": 42.6}, "structure": {"cell": {"a": 4.566, "b": 6.361, "c": 13.712}, "sites": [["Sc", "4g", 0, 0.2499, 0], ["Sc", "8l", 0, 0.2502, 0.3328], ["Fe", "2b", 0, 0.5, 0.5], ["Ir", "2c", 0.5, 0.5, 0], ["Ir", "4i", 0, 0, 0.1655], ["Ir", "4j", 0.5, 0, 0.3335]], "relaxed_in": "r²SCAN", "starting_structure": "a calculated one from the Alexandria database"}, "ground_state": {"method": "r²SCAN", "program": "dft", "energy_above_hull_meV_per_atom": 30, "magnetic_order": "antiferromagnetic"}, "notes_on_the_results": {"notes": ["The plasma frequency is 3.65 eV along a, 3.58 along c and 2.61 along b, with a root mean square of 3.31. On their own k-mesh, these sums have 0.20 states per eV and atom at the Fermi level.", "The resistivity times λ is 23.1 × 10⁻¹⁶ Ω m² along a, 24.5 along c and 42.6 along b, with a harmonic mean of 27.9.", "The remaining notes are on the crystal's structure and ground state.", "In its magnetic order, a distortion strains the crystal by up to 1.6% and shifts atoms by up to 0.03 Å, which is averaged out in the structure that is given."]}, "run_times": {"this_property": ["r²SCAN single point with band energies, 8 runs (24 atoms, 240 k-points, spin-polarised): from 2.7 min (bands at 58 k-points) to 13 min (bands at 160 k-points) on 16 vCPUs (Intel Xeon), summing to 55 min.", "BoltzTraP2, band interpolation and Boltzmann transport, 3 runs (24 atoms): from 9 s (22 bands, 58 irreducible k-points) to 16 s (22 bands, 432 irreducible k-points) on 4 vCPUs (AMD EPYC), summing to 39 s.", "Together these used 15 vCPU-hours."]}}